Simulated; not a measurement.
{"step": "HCHO* → CH2* + O*", "face": "β-Mo₂N(001)", "about": "Part of a network of reactions for the thermal atomic layer deposition of Mo2N on itself. The slab was cut from the crystal at rev-vdW-DF2's lattice (a = 4.244, c = 7.987 Å), and is 10.3 Å thick, with its lowest 67% of atoms held and Mo and N outermost. In rev-vdW-DF2 it had the lowest surface energy of 12 endings with the film's own formula, of 8 low-index faces that aren't polar, each in its smallest cell. In rev-vdW-DF2's tests of this slab with Cl, CO and an adatom, a finer k-mesh than the energies' moved an energy of adsorption by up to 0.03 eV (1.3%), a wider cell (where the site was the same) by 0.01 eV (0.4%), and more held layers by 0.01 eV (0.6%), where the percentages are of those energies' mean size. In rev-vdW-DF2 3.5% of the bulk crystal's phonon modes are imaginary, down to 125i cm⁻¹, so it may distort, though this slab didn't. By that functional's static energies this ending would take up more N wherever the film is stable, so a lone fragment here binds to a face that would probably be partly covered. Vibrations are taken on a rigid slab, so by the reduced mass the stretch of a bond to one of its N, other than H's, can be a quarter or more too low. The film is taken to be this form of the crystal, though it may grow in another, or be amorphous.", "method": "Plane-wave PAW DFT in our DFT code. rev-vdW-DF2 made the structures and vibrations, from starts that learned potentials proposed, and r²SCAN+rVV10, optB88-vdW and RPBE are single points on those structures. optB88-vdW is close kin to rev-vdW-DF2, so their agreement shows little, and RPBE has no dispersion, so it binds large fragments too weakly. A star marks what is adsorbed. Each fragment is alone in its cell on a clean face, where a film that grows is crowded and rough. Energies are electronic, with no zero-point energy unless they say so. The slab is Mo72N36, with its lowest 72 atoms held, in a cell of 1.08 nm² by 25 Å, with a dipole correction. Its k-mesh is 2×2 shifted for structures and 3×3 shifted for energies, which are extrapolated from a Gaussian smearing of 0.2 eV. Each energy had a search for lower electronic states. rev-vdW-DF2's also tested for a magnet, and the other methods have spin only where it found one. Wavenumbers are with the slab held still, so by the reduced mass the stretch of a bond to one of its atoms is too low, by up to about half where that atom is much the lighter. Reactants and products are each at their lowest found, and apart, from runs that aren't among those timed here. Free molecules and solids were relaxed in rev-vdW-DF2 too, in cells and meshes of their own, and each method has one cutoff for them and the slab. Atoms count as bonded within 1.22 times the sum of their covalent radii plus 0.1 Å, and hollows of different stacking aren't told apart.", "search": "The learned potential PET-MAD began 18 scans and 40 guesses with the bonds half made, and refined the lowest, which it also tried at 24 other places. Another learned potential climbed from 32 copies of the lowest tops. DFT tried 2 of the lowest paths, and a lower one may exist. Moves between sites and conformers are taken to be faster than the step. One calculator jumped between all these structures, which is the likely cause of any warning on its trajectory's energy.", "known_errors": ["Against 15 barriers of small molecules on Ru, Rh, Ir and NiAl, derived from measurements (three are those of functionals that match molecular beams, one of them RPBE), the mean absolute error was 0.41 eV (46% of the mean size) in rev-vdW-DF2, 0.50 (55%) in r²SCAN+rVV10, 0.35 (39%) in optB88-vdW and 0.16 (18%) in RPBE. On average rev-vdW-DF2 put the 7 from the gas 0.56 eV (77%) too low, the 5 splittings on the surface 0.29 eV (31%) too low and the 3 recombinations 0.28 eV (22%) too high. In rev-vdW-DF2, 29 differences between them of over 0.2 eV (0.87 on average) were 58% off, and 86% had the right sign. So rev-vdW-DF2 missed our pass mark (0.2 eV and 25%, with differences under 50% off and 85% right in sign). RPBE met it. Trends between faces are barely tested. No measured case had a halogen, a precursor or a large ligand, or was on Mo or a silicide.", "A random 162 steps were searched again on PET-MAD alone, about three times as hard and from another seed. In rev-vdW-DF2 its top was over 0.1 eV lower (about 14% of a typical barrier) in 24, and that much higher in 11. Only 10 of the lower ones were converged saddles that lead to the products, and those were at most 0.5 eV lower.", "As a test of the program alone, VASP made r²SCAN+rVV10 single points on the same structures for 1099 steps of smaller fragments without spin. Its barriers differed from our DFT code's by a mean 0.004 eV (0.6% of their mean size), and by at most 0.03."], "outcome": "The top is a saddle that was converged on DFT's forces, with a negative curvature along its mode. DFT relaxations from its two sides gave the structures before and after it. Those could stop at 0.05 eV/Å, so either may be a shelf and no true minimum.", "top_above_the_reactants_eV": {"rev-vdW-DF2": 1.04, "r²SCAN+rVV10": 1.11, "optB88-vdW": 0.97, "RPBE": 0.96, "range": "0.15 eV, 15% of their mean size (0.14 eV without RPBE)"}, "top_above_the_free_molecule_eV": {"rev-vdW-DF2": -1.28, "r²SCAN+rVV10": -1.43, "optB88-vdW": -1.31, "RPBE": -0.41, "range": "1.02 eV, 92% of their mean size (0.15 eV without RPBE)", "signs": "agree"}, "reaction_energy_eV": {"rev-vdW-DF2": -0.47, "r²SCAN+rVV10": -0.49, "optB88-vdW": -0.47, "RPBE": -0.45, "range": "0.04 eV, 9% of their mean size (0.02 eV without RPBE)", "signs": "agree"}, "rates": {"about": "By transition-state theory, at kT/h over the highest in free energy of the top and the two sides, with no tunnelling, diffusion or count of equivalent paths. Where two fragments meet, a constant is per site, and is to be multiplied by both coverages. The adsorbate's atoms vibrate harmonically on a rigid slab, with imaginary modes and those under 50 cm⁻¹ raised to that, which understates the entropy of what is loosely bound.", "°C": [200, 300, 400], "forward": {"rev-vdW-DF2_zero_point_change_to_the_top_eV": -0.04, "rev-vdW-DF2_prefactor_over_the_top_at_300_°C_per_s": "1.4e+13", "log10_rate_constant_per_s": {"rev-vdW-DF2": [2.5, 4.4, 5.8], "r²SCAN+rVV10": [1.7, 3.8, 5.2], "optB88-vdW": [3.3, 5.0, 6.3], "RPBE": [3.4, 5.1, 6.4], "range": [1.7, 1.3, 1.2], "range_without_RPBE": [1.6, 1.2, 1.1]}}, "backward": {"rev-vdW-DF2_zero_point_change_to_the_top_eV": 0.07, "rev-vdW-DF2_prefactor_over_the_top_at_300_°C_per_s": "6.5e+12", "log10_rate_constant_per_s": {"rev-vdW-DF2": [-4.1, -1.1, 1.0], "r²SCAN+rVV10": [-4.9, -1.8, 0.4], "optB88-vdW": [-3.3, -0.4, 1.5], "RPBE": [-2.9, -0.1, 1.8], "range": [2.0, 1.7, 1.4], "range_without_RPBE": [1.6, 1.4, 1.1]}}, "from_the_gas": {"about": "Of an ideal gas that is trapped at every collision, and then either leaves or takes this step, on 15 sites a nm².", "collisions_per_site_and_s_at_10_Pa": [15000.0, 13000.0, 12000.0], "log10_chance_per_collision": {"rev-vdW-DF2": [0.0, 0.0, 0.0], "r²SCAN+rVV10": [0.0, 0.0, 0.0], "optB88-vdW": [0.0, 0.0, 0.0], "RPBE": [-0.3, -0.7, -1.1], "range": [0.3, 0.7, 1.1], "range_without_RPBE": [0.0, 0.0, 0.0]}}}, "in_rev-vdW-DF2": {"apart": {"HCHO*": "C to 2 Mo; H to 1 Mo; O to 2 Mo", "CH2*": "C to 4 Mo; H to 1 Mo", "O*": "O to 3 Mo"}, "along_the_path": {"before": {"eV_against_the_top_on_the_structures_mesh": -1.03, "parting_C1–O4_Å": 1.41, "bonded": "C to 2 Mo; H to 1 Mo; O to 2 Mo"}, "top": {"eV_against_the_top_on_the_structures_mesh": 0.0, "parting_C1–O4_Å": 2.02, "bonded": "C to 1 Mo; O to 2 Mo"}, "after": {"eV_against_the_top_on_the_structures_mesh": -1.26, "parting_C1–O4_Å": 4.37, "bonded": "C to 2 Mo; O to 3 Mo"}}, "at_the_top": {"bonds_to_the_slab_Å": {"C1–Mo(s)": [2.06], "O4–Mo(s)": [1.97, 2.12]}, "own_bonds_Å": {"C1–H2": 1.11, "C1–H3": 1.1}, "bader_charge_e": -1.16, "bader_charges_e": {"C1": -0.28, "H2": 0.0, "H3": 0.05, "O4": -0.93}, "work_function_eV": {"clean": 4.15, "with_it": 4.26}, "d_band_centre_of_the_bonded_atoms_when_clean_eV": -0.28, "largest_move_of_a_slab_atom_Å": 0.18, "wavenumbers_cm-1": "399i 181 234 267 439 525 596 724 938 1339 2898 3011", "structure_Å": "C1 0.00 0.00 1.57; H2 -0.45 0.87 2.08; H3 0.52 -0.63 2.30; O4 1.79 0.85 1.20; Mo(s) -0.59 -0.70 -0.28; Mo(s) 2.32 2.11 -0.22; Mo(s) 2.28 -0.66 -0.21"}}, "notes": ["No barrier was sought between the gas and its adsorbed state."], "run_times": ["a search for a fragment's poses with the learned potential PET-MAD (112 atoms): 274 s on 16 vCPUs (Intel Xeon).", "a search for a step's saddles with the learned potential PET-MAD (112 atoms): 2,324 s on 16 vCPUs (Intel Xeon).", "rev-vdW-DF2 search for a saddle and its ends in our DFT code, with the learned potential PET-MAD choosing the steps (112 atoms): 1,494 s on 16 vCPUs (Intel Xeon).", "rev-vdW-DF2 relaxation of a slab in our DFT code (108 atoms): 56 s on 16 vCPUs (AMD EPYC).", "rev-vdW-DF2 single point on a slab in our DFT code, with a search for lower electronic states, 3 runs (108 to 112 atoms): 35 to 473 s each on 16 vCPUs (AMD EPYC, Intel Xeon).", "r²SCAN+rVV10 single point on a slab in our DFT code, with a search for lower electronic states, 2 runs (108 to 112 atoms): 239 to 332 s each on 16 vCPUs (AMD EPYC, Intel Xeon).", "optB88-vdW single point on a slab in our DFT code, with a search for lower electronic states, 2 runs (108 to 112 atoms): 65 to 247 s each on 16 vCPUs (AMD EPYC, Intel Xeon).", "RPBE single point on a slab in our DFT code, with a search for lower electronic states, 2 runs (108 to 112 atoms): 102 to 180 s each on 16 vCPUs (Intel Xeon).", "searches for saddles and their ends with a learned potential, and not DFT (112 atoms): 12 s on one shared H100.", "rev-vdW-DF2 force constants of an adsorbate by finite differences in our DFT code (112 atoms): 497 s on 16 vCPUs (AMD EPYC)."]}